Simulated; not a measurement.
{"formula": "Ba3Sc2O5S", "space_group": "P4/mmm", "property": "orbital make-up of the electronic states", "method": {"name": "r²SCAN, with Löwdin's projections of the states", "program": "our DFT code", "known_error": "In our tests on 61 crystals, our DFT code and VASP agreed within 0.05 eV on a centre and 1 point on a share nine times in ten, but another choice of orbitals often changes a share by 10 to 60% of itself, and typically moves a centre by 0.1 eV, or by 0.3 for an early metal's d and 0.7 for a metal's p."}, "notes": ["Our DFT code projects the states on free atoms' orbitals, made orthogonal by Löwdin's method, and our own script averages over energy, so counts and shares are approximate.", "A shell's centre is the mean energy of the middle 80% of its filled states, over all its element's atoms, and its marks are the means around their 10% and 90% points. Its count includes its share of the bonds, so a formally empty shell has one too.", "What a shell has below the lowest energy that is counted, as in the 2s bands of N, O and F, is left out, so its count can be short.", "Energies are from the valence-band top, and states are counted down to −12 eV, or −17 for Ba 5p. A shell may have gaps between its marks, so its centre is a mean and needn't be a level. Weight in a distant band can pull a mark far out, and the centre too.", "The shares of the highest filled and the lowest empty state are means over any states that are degenerate with them. Those within 0.3 eV can differ, since a flatter band nearby can outweigh that state.", "The rest of the states lies in shells that aren't named, such as most elements' outer s, or in no orbital, as between the atoms. Most metals' empty p shells aren't projected on, so their neighbours' counts and shares take in part of that weight.", "The empty d shell of Ba is projected on for the shares, and not for the counts.", "The d shells of Ba and Sc are wide enough to take in part of the neighbours' states, so their weight in the filled states can be too high.", "These states are calculated without spin–orbit coupling, which would split Ba 5p.", "The remaining notes are on the crystal's structure and ground state.", "The gap in r²SCAN is typically 20 to 30% too narrow, by our tests."], "structure": {"cell": {"a": 4.145, "c": 11.433}, "sites": [["Ba", "1a", 0, 0, 0], ["Ba", "2g", 0, 0, 0.3479], ["Sc", "2h", 0.5, 0.5, 0.1733], ["O", "1c", 0.5, 0.5, 0], ["O", "4i", 0, 0.5, 0.1979], ["S", "1d", 0.5, 0.5, 0.5]], "relaxed_in": "r²SCAN", "starting_structure": "a calculated one, made by putting other elements into a structure from the Materials Project or the Crystallography Open Database and relaxing it with the learned potential PET-OMat"}, "values": {"filled_shells": {"Ba 5p": {"electrons_per_atom": 5.9, "centre_eV": -11.55, "lower_mark_eV": -12.1, "upper_mark_eV": -10.4}, "Sc 3d": {"electrons_per_atom": 1.3, "centre_eV": -2.86, "lower_mark_eV": -3.7, "upper_mark_eV": -1.9}, "O 2p": {"electrons_per_atom": 5.2, "centre_eV": -2.36, "lower_mark_eV": -3.5, "upper_mark_eV": -1.2}, "S 3p": {"electrons_per_atom": 5.4, "centre_eV": -0.76, "lower_mark_eV": -1.6, "upper_mark_eV": -0.2}}, "shares_within_0.3_eV_of_the_valence_band_top_percent": {"S 3p": 82, "Ba 5d": 8, "O 2p": 7, "the rest": 3}, "shares_within_0.3_eV_of_the_conduction_band_bottom_percent": {"Ba 5d": 52, "Sc 3d": 29, "O 2p": 3, "S 3p": 1, "the rest": 16}, "shares_of_the_highest_filled_state_percent": {"S 3p": 83, "O 2p": 9, "Ba 5d": 5, "the rest": 3}, "shares_of_the_lowest_empty_state_percent": {"Ba 5d": 49, "Sc 3d": 34, "the rest": 16}}, "ground_state": {"method": "r²SCAN", "program": "our DFT code", "energy_above_hull_meV_per_atom": 0, "magnetic_order": "none"}, "notes_on_the_results": {"notes": ["The highest energy at which Ba 5p holds most of the states is −10.74 eV, and the next band begins 0.20 eV above that."]}, "run_times": {"this_property": ["Our DFT code, r²SCAN single point with density of states, 2 runs (11 atoms, 108 k-points, 980-point k-mesh for the density of states): 10 to 11 s each on 16 vCPUs (AMD EPYC).", "Of these, the runs added for the analysis of the shells (methods run: r²SCAN) used 2.7 vCPU-minutes.", "Of these, the runs added for the analysis of the band edges (methods run: r²SCAN) used 2.9 vCPU-minutes.", "A calculation may also rest on runs that weren't added for it."]}}